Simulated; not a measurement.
{"formula": "ScMg3", "space_group": "P4/mmm", "property": "electric field gradients and quadrupole couplings", "method": {"name": "r²SCAN", "program": "dft", "known_error": "In our tests on 74 crystals, 83 quadrupole couplings of various elements lay typically 10% from the measured ones, and within 25% four times in five, though small ones can be far off."}, "notes": ["The gradients are for atoms at rest. Vzz is the tensor's principal value of largest size. A coupling is the size of eQVzz/h, for the isotope's tabulated quadrupole moment Q (Stone, IAEA, INDC(NDS)-0833, 2021). A site's number counts its element's sites in the structure's order."], "caution": "Some of these results are doubtful; see the notes after them.", "values": {"sites": {"Sc": {"Vzz_1e21_V_per_m2": -2.41, "asymmetry": 0.0, "Vzz_axis": "along c", "isotope": "45Sc", "quadrupole_coupling_size_MHz": 12.8, "highest_NQR_line_MHz": 2.75}, "Mg1": {"Vzz_1e21_V_per_m2": 1.42, "asymmetry": 0.0, "isotope": "25Mg", "quadrupole_coupling_size_MHz": 6.85, "highest_NQR_line_MHz": 2.05}, "Mg2": {"Vzz_1e21_V_per_m2": -0.62, "asymmetry": 0.37, "isotope": "25Mg", "quadrupole_coupling_size_MHz": 3.0, "highest_NQR_line_MHz": 0.878}}}, "structure": {"cell": {"a": 4.854, "c": 3.873}, "sites": [["Sc", "1a", 0, 0, 0], ["Mg", "1c", 0.5, 0.5, 0], ["Mg", "2e", 0, 0.5, 0.5]], "relaxed_in": "r²SCAN", "starting_structure": "a calculated one from the Alexandria database"}, "ground_state": {"method": "r²SCAN", "program": "dft", "energy_above_hull_meV_per_atom": 0, "magnetic_order": "none"}, "notes_on_the_results": {"notes": ["At Mg1 and Mg2, a coarser mesh of k-points may change the gradient by up to a quarter, or by 0.04 × 10²¹ V/m² where it is small."]}, "run_times": {"this_property": ["r²SCAN single point with electric field gradients (4 atoms, 10,982 k-points): 9 s on 16 vCPUs (AMD EPYC).", "r²SCAN single point with electric field gradients (4 atoms, 4,312 k-points): 20 s on 4 vCPUs (Intel Xeon).", "Together these used 3.7 vCPU-minutes."]}}